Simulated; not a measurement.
{"formula": "RbMnVO4", "space_group": "P6_3", "property": "band gap and magnetic moments under pressure", "method": {"name": "r²SCAN+U (U = 1.7 eV on Mn and 1 eV on V), from cells of slightly less and more volume with the shape and atoms relaxed, at 0 K", "program": "dft", "known_error": "In our tests of r²SCAN on nine mostly stiff crystals without moments, the gap's dE/d ln V was on average 1.0 eV from the measured one and its dE/dP 7 meV per GPa, though a soft crystal's error per GPa can be many times that, and those tests say nothing of a magnet's slopes."}, "notes": ["The remaining notes are on the crystal's structure and ground state.", "In our tests on oxides of divalent Mn or Ni, the gap in r²SCAN with a U was mostly too narrow, by up to 1.8 eV.", "r²SCAN+U can choose the wrong magnetic order, or give one to a crystal that really has none."], "caution": "The crystal's structure or ground state is in some doubt; see the notes after the results.", "values": {"gap_slope_with_pressure_meV_per_GPa": -71.3, "gap_slope_with_log_volume_eV": 2.32, "least_direct_gap_slope_with_log_volume_eV": 2.32, "log_moment_slope_with_log_volume": 0.01, "hydrostatic_bulk_modulus_GPa": 32.6}, "structure": {"cell": {"a": 11.269, "c": 9.006}, "sites": [["Rb", "2a", 0, 0, 0], ["Rb", "6c", 0.0425, 0.5157, 0.4802], ["Mn", "2b", "1/3", "2/3", 0.8146], ["Mn", "6c", 0.1651, 0.8365, 0.1796], ["V", "2b", "1/3", "2/3", 0.226], ["V", "6c", 0.1604, 0.8283, 0.7872], ["O", "2b", "1/3", "2/3", 0.038], ["O", "6c", 0.0125, 0.1914, 0.7614], ["O", "6c", 0.0315, 0.7114, 0.6757], ["O", "6c", 0.1124, 0.7803, 0.9673], ["O", "6c", 0.1727, 0.4832, 0.7512], ["O", "6c", 0.2351, 0.7318, 0.2942]], "relaxed_in": "r²SCAN+U (U = 1.7 eV on Mn and 1 eV on V)", "starting_structure": "a calculated one from the Materials Project"}, "ground_state": {"method": "r²SCAN+U", "program": "dft", "energy_above_hull_meV_per_atom": 0, "band_gap_eV": 2.75, "magnetic_order": "ferrimagnetic", "kind_of_order_is_decided_in_this_method": false}, "notes_on_the_results": {"notes": ["With 2% less and more volume (steps of 0.02 in ln V), and the shape and atoms relaxed, in the same magnetic order, the pressure changes by +0.68 and −0.62 GPa, which is a bulk modulus of 32.6 GPa. Each 1% of volume changes a by 0.25% and c by 0.50%.", "The r²SCAN+U gap changes by −45 meV when squeezed and by +48 meV when stretched, so dE/d ln V is 2.32 eV and dE/dP is −71.3 meV per GPa.", "The gap stays direct, so the least direct gap has nearly the same slope.", "The integral of the spin density's size, which is 0.71 μB per atom, changes by −0.02% when squeezed and by +0.02% when stretched, so d ln m/d ln V is 0.01. The net moment doesn't change.", "The remaining notes are on the crystal's structure and ground state.", "The magnetic order is undecided, since the lowest states are too close to rank with confidence.", "The gap depends on the order: in r²SCAN+U and on the same k-points, another state, with opposed spins and no net moment, has a gap that is 0.19 eV wider."]}, "run_times": {"this_property": ["r²SCAN+U relaxation in a fixed cell, 7 runs (56 atoms, 4×4×4 k-mesh, spin-polarised): from 74 s (2 steps) to 5.2 min (5 steps) on 16 vCPUs, summing to 20 min.", "r²SCAN+U single point with band energies, 3 runs (56 atoms, 4×4×4 k-mesh, bands at 21 k-points, spin-polarised): 76 s to 3.2 min each on 16 vCPUs, summing to 6.3 min.", "Together these used 7.0 vCPU-hours."]}}